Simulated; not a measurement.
{"material": "amorphous Ti₀.₇Mg₀.₃O₁.₇ on 4H-SiC", "family": "amorphous insulators on GaN and silicon carbide", "design": {"channel": "4H-SiC", "host": "Ti", "guest": "Mg", "share": 0.3, "nitrogen": 0}, "what": "one periodic stack of amorphous Ti₀.₇Mg₀.₃O₁.₇ and 4H-SiC(0001), with two interfaces", "formula": "Mg11Ti26C120H24O75Si120", "method": "Quenched from the melt with the learned potential PET-MAD, and partly relaxed in r²SCAN with the channel's inner planes held. The barriers use this stack's line-up, HSE06 edges for the channel, and dielectric-dependent PBE0 edges for the vibrating glass. The channel is two mirrored halves, whose backs are capped with hydrogen and face each other across a gap.", "check_against_measurements": {"summary": "Barriers for holes were compared with 18 photoemission values from three groups, mostly of simple oxides on GaN. A change of insulator within one group's values was 0.63 eV off, against 1.03 eV for predicting no change, but among the metal oxides alone it was hardly better than predicting no change. Barriers for electrons failed the same check (1.6 eV off, no better than no change), and oxynitrides, the interface's own dipole and the other properties are unchecked.", "properties": {"barrier for holes": {"bar": "missed, with an error in a change of 0.63 eV, where 0.5 was allowed and predicting no change gives 1.03", "least_change_taken_as_resolved": "0.65 eV"}}, "failed": {"barrier for electrons": "an error in a change of 1.63 eV, against a bar of 0.50 and 1.60 for predicting no change"}}, "known_limit": "Against 12 measured cases on GaN and SiC, ten of this method's conduction edges were within about 0.8 eV, as often high as low. MgO's was about 3 eV too low, and that of an oxide of Al and Ti 1.5 eV too high. So a change in the barrier for electrons between insulators was no better than predicting none.", "caveats": ["By our own rule, a cell is partly crystallised if its cations' strongest Bragg peak is over half a perfect crystal's. Glassy ones have 0.15 to 0.4 of it, and some lie between.", "The hybrid's gaps of these glasses can miss those of real films by about 2 eV either way. Silica's is 9.9 eV against a measured 8.9 (Afanas'ev and Stesmans, 2000), and MgO's barriers on GaN are 2.3 eV for holes and 0.1 for electrons, against a measured 1.2 and 2.8 (Supardan and colleagues, 2019)."], "quench_ps": 13.8, "partly_crystallised": false, "strongest_bragg_peak_of_the_cations": 0.282, "barriers_ev": {"electrons": -0.054, "holes": 1.916}, "r2scan_gap_at_one_k_point_ev": 1.68, "largest_force_left_ev_angstrom": 0.237, "structure_from_learned_potential": {"lattice_angstrom": [[9.228, 5.328, 0.0], [-9.228, 5.328, 0.0], [0.0, 0.0, 43.118]], "sites_fractional": [["Si", 0.0017, 0.5032, 0.635], ["Si", 0.168, 0.8363, 0.6355], ["Si", 0.0018, 0.0014, 0.6351], ["Si", 0.1662, 0.3354, 0.6344], ["Si", 0.3331, 0.6709, 0.6357], ["Si", 0.3346, 0.1706, 0.6353], ["Si", 0.5017, 0.5027, 0.6366], ["Si", 0.6676, 0.8336, 0.6373], ["Si", 0.5031, 0.0039, 0.6358], ["Si", 0.6648, 0.3311, 0.6356], ["Si", 0.8351, 0.6681, 0.6362], ["Si", 0.8344, 0.1676, 0.6369], ["C", 0.1676, 0.6701, 0.6205], ["C", 0.3349, 0.003, 0.6213], ["C", 0.1681, 0.1697, 0.6206], ["C", 0.335, 0.5038, 0.6215], ["C", 0.5008, 0.8355, 0.6217], ["C", 0.5003, 0.3359, 0.621], ["C", 0.6676, 0.6677, 0.6216], ["C", 0.8339, 0.9999, 0.6215], ["C", 0.6675, 0.1677, 0.6208], ["C", 0.8328, 0.4992, 0.6215], ["C", 0.0012, 0.834, 0.6208], ["C", 0.0003, 0.3356, 0.6209], ["Si", 0.1669, 0.6674, 0.577], ["Si", 0.3337, 0.0005, 0.5773], ["Si", 0.1668, 0.1672, 0.577], ["Si", 0.3339, 0.501, 0.5774], ["Si", 0.5003, 0.8338, 0.5776], ["Si", 0.5, 0.3339, 0.5773], ["Si", 0.6668, 0.667, 0.5777], ["Si", 0.833, 0.9996, 0.5778], ["Si", 0.6667, 0.1667, 0.5774], ["Si", 0.833, 0.4995, 0.5775], ["Si", 0.9999, 0.8332, 0.5773], ["Si", 0.9996, 0.3334, 0.5773], ["C", 0.1667, 0.5, 0.5627], ["C", 0.3333, 0.8333, 0.5627], ["C", 0.1667, 1.0, 0.5627], ["C", 0.3333, 0.3333, 0.5627], ["C", 0.5, 0.6667, 0.5627], ["C", 0.5, 0.1667, 0.5627], ["C", 0.6667, 0.5, 0.5627], ["C", 0.8333, 0.8333, 0.5627], ["C", 0.6667, 1.0, 0.5627], ["C", 0.8333, 0.3333, 0.5627], ["C", 0.0, 0.6667, 0.5627], ["C", 0.0, 0.1667, 0.5627], ["Si", 0.1667, 0.5, 0.5188], ["Si", 0.3333, 0.8333, 0.5188], ["Si", 0.1667, 1.0, 0.5188], ["Si", 0.3333, 0.3333, 0.5188], ["Si", 0.5, 0.6667, 0.5188], ["Si", 0.5, 0.1667, 0.5188], ["Si", 0.6667, 0.5, 0.5188], ["Si", 0.8333, 0.8333, 0.5188], ["Si", 0.6667, 1.0, 0.5188], ["Si", 0.8333, 0.3333, 0.5188], ["Si", 0.0, 0.6667, 0.5188], ["Si", 0.0, 0.1667, 0.5188], ["C", 0.1667, 0.6667, 0.5041], ["C", 0.3333, 0.0, 0.5041], ["C", 0.1667, 0.1667, 0.5041], ["C", 0.3333, 0.5, 0.5041], ["C", 0.5, 0.8333, 0.5041], ["C", 0.5, 0.3333, 0.5041], ["C", 0.6667, 0.6667, 0.5041], ["C", 0.8333, 0.0, 0.5041], ["C", 0.6667, 0.1667, 0.5041], ["C", 0.8333, 0.5, 0.5041], ["C", 0.0, 0.8333, 0.5041], ["C", 0.0, 0.3333, 0.5041], ["Si", 0.1667, 0.6667, 0.4604], ["Si", 0.3333, 0.0, 0.4604], ["Si", 0.1667, 0.1667, 0.4604], ["Si", 0.3333, 0.5, 0.4604], ["Si", 0.5, 0.8333, 0.4604], ["Si", 0.5, 0.3333, 0.4604], ["Si", 0.6667, 0.6667, 0.4604], ["Si", 0.8333, 0.0, 0.4604], ["Si", 0.6667, 0.1667, 0.4604], ["Si", 0.8333, 0.5, 0.4604], ["Si", 0.0, 0.8333, 0.4604], ["Si", 0.0, 0.3333, 0.4604], ["C", 1.0, 0.5, 0.4459], ["C", 0.1667, 0.8333, 0.4459], ["C", 0.0, 0.0, 0.4459], ["C", 0.1667, 0.3333, 0.4459], ["C", 0.3333, 0.6667, 0.4459], ["C", 0.3333, 0.1667, 0.4459], ["C", 0.5, 0.5, 0.4459], ["C", 0.6667, 0.8333, 0.4459], ["C", 0.5, 1.0, 0.4459], ["C", 0.6667, 0.3333, 0.4459], ["C", 0.8333, 0.6667, 0.4459], ["C", 0.8333, 0.1667, 0.4459], ["Si", 1.0, 0.5, 0.402], ["Si", 0.1667, 0.8333, 0.402], ["Si", 0.0, 0.0, 0.402], ["Si", 0.1667, 0.3333, 0.402], ["Si", 0.3333, 0.6667, 0.402], ["Si", 0.3333, 0.1667, 0.402], ["Si", 0.5, 0.5, 0.402], ["Si", 0.6667, 0.8333, 0.402], ["Si", 0.5, 1.0, 0.402], ["Si", 0.6667, 0.3333, 0.402], ["Si", 0.8333, 0.6667, 0.402], ["Si", 0.8333, 0.1667, 0.402], ["C", 0.1667, 0.6667, 0.3874], ["C", 0.3333, 0.0, 0.3874], ["C", 0.1667, 0.1667, 0.3874], ["C", 0.3333, 0.5, 0.3874], ["C", 0.5, 0.8333, 0.3874], ["C", 0.5, 0.3333, 0.3874], ["C", 0.6667, 0.6667, 0.3874], ["C", 0.8333, 0.0, 0.3874], ["C", 0.6667, 0.1667, 0.3874], ["C", 0.8333, 0.5, 0.3874], ["C", 0.0, 0.8333, 0.3874], ["C", 0.0, 0.3333, 0.3874], ["H", 0.1667, 0.6667, 0.3625], ["H", 0.3333, 0.0, 0.3625], ["H", 0.1667, 0.1667, 0.3625], ["H", 0.3333, 0.5, 0.3625], ["H", 0.5, 0.8333, 0.3625], ["H", 0.5, 0.3333, 0.3625], ["H", 0.6667, 0.6667, 0.3625], ["H", 0.8333, 0.0, 0.3625], ["H", 0.6667, 0.1667, 0.3625], ["H", 0.8333, 0.5, 0.3625], ["H", 0.0, 0.8333, 0.3625], ["H", 0.0, 0.3333, 0.3625], ["Si", 0.9961, 0.5022, 0.0004], ["Si", 0.1627, 0.8354, 0.0002], ["Si", 0.9954, 0.0067, 0.9987], ["Si", 0.1636, 0.3376, 0.9992], ["Si", 0.3307, 0.6668, 0.9999], ["Si", 0.3301, 0.171, 0.9993], ["Si", 0.4978, 0.504, 0.001], ["Si", 0.6669, 0.8384, 0.9994], ["Si", 0.4954, 0.0007, 0.9983], ["Si", 0.6582, 0.3323, 0.0001], ["Si", 0.831, 0.6703, 0.0006], ["Si", 0.8288, 0.1718, 0.0001], ["C", 0.1638, 0.6686, 0.0143], ["C", 0.3289, 0.0023, 0.0135], ["C", 0.1635, 0.1702, 0.0138], ["C", 0.3303, 0.5009, 0.0149], ["C", 0.4977, 0.8342, 0.0137], ["C", 0.4956, 0.336, 0.0151], ["C", 0.6653, 0.6704, 0.0144], ["C", 0.8305, 0.0053, 0.0145], ["C", 0.6625, 0.1684, 0.0147], ["C", 0.8291, 0.5014, 0.0141], ["C", 0.997, 0.8383, 0.014], ["C", 0.9974, 0.3368, 0.0142], ["Si", 0.1664, 0.667, 0.0583], ["Si", 0.3327, 0.0005, 0.0578], ["Si", 0.1662, 0.1673, 0.0579], ["Si", 0.3328, 0.4998, 0.0585], ["Si", 0.4998, 0.8337, 0.0578], ["Si", 0.499, 0.3335, 0.0585], ["Si", 0.6665, 0.6674, 0.0584], ["Si", 0.8328, 0.001, 0.0582], ["Si", 0.6659, 0.1666, 0.0582], ["Si", 0.8326, 0.5, 0.0583], ["Si", 0.9997, 0.8347, 0.0582], ["Si", 0.9996, 0.3339, 0.0583], ["C", 0.1667, 0.5, 0.0729], ["C", 0.3333, 0.8333, 0.0729], ["C", 0.1667, 1.0, 0.0729], ["C", 0.3333, 0.3333, 0.0729], ["C", 0.5, 0.6667, 0.0729], ["C", 0.5, 0.1667, 0.0729], ["C", 0.6667, 0.5, 0.0729], ["C", 0.8333, 0.8333, 0.0729], ["C", 0.6667, 1.0, 0.0729], ["C", 0.8333, 0.3333, 0.0729], ["C", 0.0, 0.6667, 0.0729], ["C", 0.0, 0.1667, 0.0729], ["Si", 0.1667, 0.5, 0.1168], ["Si", 0.3333, 0.8333, 0.1168], ["Si", 0.1667, 1.0, 0.1168], ["Si", 0.3333, 0.3333, 0.1168], ["Si", 0.5, 0.6667, 0.1168], ["Si", 0.5, 0.1667, 0.1168], ["Si", 0.6667, 0.5, 0.1168], ["Si", 0.8333, 0.8333, 0.1168], ["Si", 0.6667, 1.0, 0.1168], ["Si", 0.8333, 0.3333, 0.1168], ["Si", 0.0, 0.6667, 0.1168], ["Si", 0.0, 0.1667, 0.1168], ["C", 0.1667, 0.6667, 0.1314], ["C", 0.3333, 0.0, 0.1314], ["C", 0.1667, 0.1667, 0.1314], ["C", 0.3333, 0.5, 0.1314], ["C", 0.5, 0.8333, 0.1314], ["C", 0.5, 0.3333, 0.1314], ["C", 0.6667, 0.6667, 0.1314], ["C", 0.8333, 0.0, 0.1314], ["C", 0.6667, 0.1667, 0.1314], ["C", 0.8333, 0.5, 0.1314], ["C", 0.0, 0.8333, 0.1314], ["C", 0.0, 0.3333, 0.1314], ["Si", 0.1667, 0.6667, 0.1752], ["Si", 0.3333, 0.0, 0.1752], ["Si", 0.1667, 0.1667, 0.1752], ["Si", 0.3333, 0.5, 0.1752], ["Si", 0.5, 0.8333, 0.1752], ["Si", 0.5, 0.3333, 0.1752], ["Si", 0.6667, 0.6667, 0.1752], ["Si", 0.8333, 0.0, 0.1752], ["Si", 0.6667, 0.1667, 0.1752], ["Si", 0.8333, 0.5, 0.1752], ["Si", 0.0, 0.8333, 0.1752], ["Si", 0.0, 0.3333, 0.1752], ["C", 1.0, 0.5, 0.1897], ["C", 0.1667, 0.8333, 0.1897], ["C", 0.0, 0.0, 0.1897], ["C", 0.1667, 0.3333, 0.1897], ["C", 0.3333, 0.6667, 0.1897], ["C", 0.3333, 0.1667, 0.1897], ["C", 0.5, 0.5, 0.1897], ["C", 0.6667, 0.8333, 0.1897], ["C", 0.5, 1.0, 0.1897], ["C", 0.6667, 0.3333, 0.1897], ["C", 0.8333, 0.6667, 0.1897], ["C", 0.8333, 0.1667, 0.1897], ["Si", 1.0, 0.5, 0.2336], ["Si", 0.1667, 0.8333, 0.2336], ["Si", 0.0, 0.0, 0.2336], ["Si", 0.1667, 0.3333, 0.2336], ["Si", 0.3333, 0.6667, 0.2336], ["Si", 0.3333, 0.1667, 0.2336], ["Si", 0.5, 0.5, 0.2336], ["Si", 0.6667, 0.8333, 0.2336], ["Si", 0.5, 1.0, 0.2336], ["Si", 0.6667, 0.3333, 0.2336], ["Si", 0.8333, 0.6667, 0.2336], ["Si", 0.8333, 0.1667, 0.2336], ["C", 0.1667, 0.6667, 0.2482], ["C", 0.3333, 0.0, 0.2482], ["C", 0.1667, 0.1667, 0.2482], ["C", 0.3333, 0.5, 0.2482], ["C", 0.5, 0.8333, 0.2482], ["C", 0.5, 0.3333, 0.2482], ["C", 0.6667, 0.6667, 0.2482], ["C", 0.8333, 0.0, 0.2482], ["C", 0.6667, 0.1667, 0.2482], ["C", 0.8333, 0.5, 0.2482], ["C", 0.0, 0.8333, 0.2482], ["C", 0.0, 0.3333, 0.2482], ["H", 0.1667, 0.6667, 0.273], ["H", 0.3333, 0.0, 0.273], ["H", 0.1667, 0.1667, 0.273], ["H", 0.3333, 0.5, 0.273], ["H", 0.5, 0.8333, 0.273], ["H", 0.5, 0.3333, 0.273], ["H", 0.6667, 0.6667, 0.273], ["H", 0.8333, 0.0, 0.273], ["H", 0.6667, 0.1667, 0.273], ["H", 0.8333, 0.5, 0.273], ["H", 0.0, 0.8333, 0.273], ["H", 0.0, 0.3333, 0.273], ["O", 0.9956, 0.7161, 0.8999], ["O", 0.5202, 0.2272, 0.9046], ["O", 0.0081, 0.3983, 0.8341], ["Ti", 0.9739, 0.3409, 0.9287], ["O", 0.5262, 0.0845, 0.7876], ["O", 0.4717, 0.6756, 0.911], ["O", 0.3311, 0.1908, 0.9611], ["Ti", 0.1592, 0.6912, 0.7728], ["O", 0.0436, 0.8682, 0.7265], ["O", 0.6612, 0.003, 0.9151], ["O", 0.1381, 0.0336, 0.8985], ["O", 0.5535, 0.9218, 0.8589], ["Ti", 0.5452, 0.2066, 0.8169], ["O", 0.7097, 0.3095, 0.8433], ["O", 0.1389, 0.8133, 0.9617], ["O", 0.8445, 0.5064, 0.723], ["O", 0.8397, 0.6611, 0.6736], ["O", 0.0433, 0.392, 0.7315], ["O", 0.5032, 0.5018, 0.6749], ["Ti", 0.6817, 0.3822, 0.8868], ["O", 0.9898, 0.023, 0.961], ["Ti", 0.482, 0.8556, 0.8971], ["Ti", 0.9862, 0.2258, 0.821], ["O", 0.6565, 0.9205, 0.7985], ["O", 0.1746, 0.1432, 0.7281], ["Ti", 0.8997, 0.7675, 0.8133], ["Mg", 0.5187, 0.6734, 0.7052], ["O", 0.9245, 0.6024, 0.832], ["O", 0.7156, 0.3867, 0.7783], ["Mg", 0.3321, 0.0597, 0.8856], ["Ti", 0.2711, 0.2685, 0.8065], ["O", 0.3137, 0.5021, 0.7188], ["Ti", 0.3469, 0.649, 0.8256], ["O", 0.8464, 0.0925, 0.8445], ["Mg", 0.68, 0.5068, 0.6979], ["O", 0.9876, 0.5056, 0.9611], ["Ti", 0.5331, 0.1815, 0.7061], ["O", 0.4891, 0.3472, 0.8075], ["Mg", 0.2532, 0.9475, 0.8148], ["O", 0.355, 0.0154, 0.719], ["O", 0.6251, 0.5967, 0.735], ["Ti", 0.5543, 0.5358, 0.8296], ["Ti", 0.0784, 0.9836, 0.7628], ["O", 0.4937, 0.0032, 0.9617], ["Ti", 0.9881, 0.8807, 0.8815], ["O", 0.111, 0.2622, 0.7831], ["Ti", 0.5779, 0.4589, 0.7625], ["O", 0.2399, 0.0927, 0.7876], ["O", 0.3325, 0.1734, 0.6738], ["Ti", 0.2172, 0.4242, 0.7576], ["O", 0.6591, 0.4965, 0.9164], ["O", 0.0225, 0.5192, 0.6732], ["O", 0.8315, 0.1652, 0.6735], ["Mg", 0.3405, 0.3342, 0.7021], ["O", 0.7792, 0.0204, 0.7417], ["O", 0.8269, 0.8612, 0.9081], ["O", 0.6803, 0.1959, 0.7306], ["Ti", 0.3515, 0.8469, 0.7047], ["Ti", 0.1616, 0.0146, 0.6995], ["Mg", 0.6388, 0.1597, 0.9378], ["O", 0.8404, 0.6729, 0.9616], ["O", 0.3217, 0.6468, 0.9625], ["Ti", 0.991, 0.67, 0.9415], ["O", 0.515, 0.3253, 0.7255], ["O", 0.1423, 0.4853, 0.9125], ["O", 0.828, 0.1833, 0.9614], ["O", 0.9269, 0.9258, 0.7883], ["Ti", 0.3135, 0.5241, 0.9311], ["O", 0.1583, 0.3453, 0.9609], ["Ti", 0.4868, 0.3493, 0.9364], ["O", 0.1727, 0.8408, 0.6739], ["Ti", 0.8455, 0.3804, 0.7479], ["O", 0.9897, 0.5232, 0.7779], ["O", 0.1698, 0.3454, 0.6729], ["O", 0.6895, 0.8432, 0.9617], ["Ti", 0.8196, 0.0006, 0.9321], ["Mg", 0.1542, 0.1733, 0.9337], ["O", 0.2617, 0.6456, 0.8593], ["O", 0.3366, 0.8866, 0.8982], ["O", 0.5058, 0.009, 0.6743], ["Mg", 0.6607, 0.6805, 0.9319], ["O", 0.8351, 0.8298, 0.8464], ["Mg", 0.7088, 0.0056, 0.7], ["O", 0.0881, 0.8646, 0.8465], ["O", 0.3942, 0.1029, 0.8423], ["O", 0.0251, 0.006, 0.6723], ["O", 0.7044, 0.6215, 0.7992], ["O", 0.8433, 0.2348, 0.7885], ["Ti", 0.6952, 0.9089, 0.8375], ["O", 0.9716, 0.1784, 0.9144], ["O", 0.8255, 0.3533, 0.9081], ["O", 0.6257, 0.4898, 0.861], ["Ti", 0.87, 0.4274, 0.8156], ["O", 0.6468, 0.3224, 0.6736], ["O", 0.3222, 0.6725, 0.6744], ["Ti", 0.1486, 0.4799, 0.6967], ["O", 0.377, 0.4022, 0.7659], ["O", 0.4938, 0.8413, 0.7224], ["Mg", 0.1054, 0.6904, 0.8628], ["O", 0.3463, 0.4644, 0.8248], ["O", 0.6578, 0.8278, 0.6748], ["Mg", 0.0013, 0.6851, 0.7015], ["O", 0.5406, 0.7011, 0.837], ["O", 0.0783, 0.8126, 0.7835], ["O", 0.2614, 0.5785, 0.7806], ["O", 0.5028, 0.5119, 0.9623], ["O", 0.1368, 0.1991, 0.8366], ["O", 0.3412, 0.3625, 0.9165], ["Ti", 0.6936, 0.0632, 0.77], ["O", 0.1864, 0.7051, 0.7288], ["O", 0.6342, 0.3208, 0.9626], ["O", 0.2825, 0.7813, 0.807]]}, "structure_after_r2scan": {"lattice_angstrom": [[9.228, 5.328, 0.0], [-9.228, 5.328, 0.0], [0.0, 0.0, 43.118]], "sites_fractional": [["Si", 0.0028, 0.4998, 0.6349], ["Si", 0.1689, 0.8333, 0.6352], ["Si", 0.0022, 0.9985, 0.6352], ["Si", 0.1668, 0.3329, 0.6343], ["Si", 0.3341, 0.6673, 0.6353], ["Si", 0.3347, 0.1664, 0.6349], ["Si", 0.5029, 0.4993, 0.6363], ["Si", 0.6685, 0.8301, 0.6371], ["Si", 0.5037, 0.0004, 0.6351], ["Si", 0.6655, 0.3275, 0.6352], ["Si", 0.836, 0.6651, 0.6363], ["Si", 0.8351, 0.1649, 0.6368], ["C", 0.1684, 0.6672, 0.6206], ["C", 0.3356, 1.0, 0.6212], ["C", 0.1682, 0.1668, 0.6209], ["C", 0.336, 0.5008, 0.6215], ["C", 0.5018, 0.8325, 0.6217], ["C", 0.5008, 0.3327, 0.6211], ["C", 0.6686, 0.665, 0.6217], ["C", 0.8346, 0.9974, 0.6217], ["C", 0.6684, 0.1648, 0.6207], ["C", 0.8337, 0.4967, 0.6217], ["C", 0.0017, 0.8317, 0.621], ["C", 0.0008, 0.3328, 0.6209], ["Si", 0.167, 0.6669, 0.577], ["Si", 0.3337, 1.0, 0.5772], ["Si", 0.1667, 0.1667, 0.5771], ["Si", 0.3342, 0.5005, 0.5774], ["Si", 0.5004, 0.8332, 0.5775], ["Si", 0.5, 0.3333, 0.5773], ["Si", 0.6671, 0.6665, 0.5777], ["Si", 0.8333, 0.9991, 0.5778], ["Si", 0.667, 0.1663, 0.5772], ["Si", 0.8332, 0.4991, 0.5775], ["Si", 0.9998, 0.8327, 0.5773], ["Si", 0.9996, 0.333, 0.5772], ["C", 0.1667, 0.5, 0.5627], ["C", 0.3333, 0.8333, 0.5627], ["C", 0.1667, 1.0, 0.5627], ["C", 0.3333, 0.3333, 0.5627], ["C", 0.5, 0.6667, 0.5627], ["C", 0.5, 0.1667, 0.5627], ["C", 0.6667, 0.5, 0.5627], ["C", 0.8333, 0.8333, 0.5627], ["C", 0.6667, 1.0, 0.5627], ["C", 0.8333, 0.3333, 0.5627], ["C", 0.0, 0.6667, 0.5627], ["C", 0.0, 0.1667, 0.5627], ["Si", 0.1667, 0.5, 0.5188], ["Si", 0.3333, 0.8333, 0.5188], ["Si", 0.1667, 1.0, 0.5188], ["Si", 0.3333, 0.3333, 0.5188], ["Si", 0.5, 0.6667, 0.5188], ["Si", 0.5, 0.1667, 0.5188], ["Si", 0.6667, 0.5, 0.5188], ["Si", 0.8333, 0.8333, 0.5188], ["Si", 0.6667, 1.0, 0.5188], ["Si", 0.8333, 0.3333, 0.5188], ["Si", 0.0, 0.6667, 0.5188], ["Si", 0.0, 0.1667, 0.5188], ["C", 0.1667, 0.6667, 0.5041], ["C", 0.3333, 0.0, 0.5041], ["C", 0.1667, 0.1667, 0.5041], ["C", 0.3333, 0.5, 0.5041], ["C", 0.5, 0.8333, 0.5041], ["C", 0.5, 0.3333, 0.5041], ["C", 0.6667, 0.6667, 0.5041], ["C", 0.8333, 0.0, 0.5041], ["C", 0.6667, 0.1667, 0.5041], ["C", 0.8333, 0.5, 0.5041], ["C", 0.0, 0.8333, 0.5041], ["C", 0.0, 0.3333, 0.5041], ["Si", 0.1667, 0.6667, 0.4604], ["Si", 0.3333, 0.0, 0.4604], ["Si", 0.1667, 0.1667, 0.4604], ["Si", 0.3333, 0.5, 0.4604], ["Si", 0.5, 0.8333, 0.4604], ["Si", 0.5, 0.3333, 0.4604], ["Si", 0.6667, 0.6667, 0.4604], ["Si", 0.8333, 0.0, 0.4604], ["Si", 0.6667, 0.1667, 0.4604], ["Si", 0.8333, 0.5, 0.4604], ["Si", 0.0, 0.8333, 0.4604], ["Si", 0.0, 0.3333, 0.4604], ["C", 1.0, 0.5, 0.4459], ["C", 0.1667, 0.8333, 0.4459], ["C", 0.0, 0.0, 0.4459], ["C", 0.1667, 0.3333, 0.4459], ["C", 0.3333, 0.6667, 0.4459], ["C", 0.3333, 0.1667, 0.4459], ["C", 0.5, 0.5, 0.4459], ["C", 0.6667, 0.8333, 0.4459], ["C", 0.5, 1.0, 0.4459], ["C", 0.6667, 0.3333, 0.4459], ["C", 0.8333, 0.6667, 0.4459], ["C", 0.8333, 0.1667, 0.4459], ["Si", 1.0, 0.5, 0.402], ["Si", 0.1667, 0.8333, 0.402], ["Si", 0.0, 0.0, 0.402], ["Si", 0.1667, 0.3333, 0.402], ["Si", 0.3333, 0.6667, 0.402], ["Si", 0.3333, 0.1667, 0.402], ["Si", 0.5, 0.5, 0.402], ["Si", 0.6667, 0.8333, 0.402], ["Si", 0.5, 1.0, 0.402], ["Si", 0.6667, 0.3333, 0.402], ["Si", 0.8333, 0.6667, 0.402], ["Si", 0.8333, 0.1667, 0.402], ["C", 0.1667, 0.6667, 0.3874], ["C", 0.3333, 0.0, 0.3874], ["C", 0.1667, 0.1667, 0.3874], ["C", 0.3333, 0.5, 0.3874], ["C", 0.5, 0.8333, 0.3874], ["C", 0.5, 0.3333, 0.3874], ["C", 0.6667, 0.6667, 0.3874], ["C", 0.8333, 0.0, 0.3874], ["C", 0.6667, 0.1667, 0.3874], ["C", 0.8333, 0.5, 0.3874], ["C", 0.0, 0.8333, 0.3874], ["C", 0.0, 0.3333, 0.3874], ["H", 0.1667, 0.6667, 0.3625], ["H", 0.3333, 0.0, 0.3625], ["H", 0.1667, 0.1667, 0.3625], ["H", 0.3333, 0.5, 0.3625], ["H", 0.5, 0.8333, 0.3625], ["H", 0.5, 0.3333, 0.3625], ["H", 0.6667, 0.6667, 0.3625], ["H", 0.8333, 0.0, 0.3625], ["H", 0.6667, 0.1667, 0.3625], ["H", 0.8333, 0.5, 0.3625], ["H", 0.0, 0.8333, 0.3625], ["H", 0.0, 0.3333, 0.3625], ["Si", 0.9978, 0.5001, 0.0009], ["Si", 0.164, 0.833, 0.0006], ["Si", 0.9974, 0.0042, 0.9993], ["Si", 0.1654, 0.3357, 0.9995], ["Si", 0.3331, 0.665, 0.9998], ["Si", 0.332, 0.1687, 0.9997], ["Si", 0.4996, 0.5015, 0.0009], ["Si", 0.669, 0.8363, 0.9995], ["Si", 0.4972, 0.9986, 0.9982], ["Si", 0.6597, 0.3297, 0.0005], ["Si", 0.832, 0.6679, 0.0012], ["Si", 0.8312, 0.1699, 0.0004], ["C", 0.166, 0.6669, 0.0143], ["C", 0.3307, 0.0004, 0.0135], ["C", 0.1652, 0.1684, 0.014], ["C", 0.3324, 0.4993, 0.0148], ["C", 0.4996, 0.8327, 0.0135], ["C", 0.4972, 0.3343, 0.0152], ["C", 0.6662, 0.6682, 0.0145], ["C", 0.8322, 0.0033, 0.0146], ["C", 0.6642, 0.1662, 0.0148], ["C", 0.8304, 0.4993, 0.0143], ["C", 0.9983, 0.8362, 0.0143], ["C", 0.9994, 0.3351, 0.0144], ["Si", 0.1669, 0.6667, 0.0583], ["Si", 0.3328, 0.0001, 0.0578], ["Si", 0.1665, 0.167, 0.058], ["Si", 0.3331, 0.4995, 0.0584], ["Si", 0.5002, 0.8333, 0.0577], ["Si", 0.4992, 0.3332, 0.0586], ["Si", 0.6665, 0.6669, 0.0585], ["Si", 0.8329, 0.0006, 0.0583], ["Si", 0.6661, 0.1662, 0.0582], ["Si", 0.8326, 0.4994, 0.0584], ["Si", 0.9998, 0.8343, 0.0583], ["Si", 0.9999, 0.3335, 0.0584], ["C", 0.1667, 0.5, 0.0729], ["C", 0.3333, 0.8333, 0.0729], ["C", 0.1667, 1.0, 0.0729], ["C", 0.3333, 0.3333, 0.0729], ["C", 0.5, 0.6667, 0.0729], ["C", 0.5, 0.1667, 0.0729], ["C", 0.6667, 0.5, 0.0729], ["C", 0.8333, 0.8333, 0.0729], ["C", 0.6667, 1.0, 0.0729], ["C", 0.8333, 0.3333, 0.0729], ["C", 0.0, 0.6667, 0.0729], ["C", 0.0, 0.1667, 0.0729], ["Si", 0.1667, 0.5, 0.1168], ["Si", 0.3333, 0.8333, 0.1168], ["Si", 0.1667, 1.0, 0.1168], ["Si", 0.3333, 0.3333, 0.1168], ["Si", 0.5, 0.6667, 0.1168], ["Si", 0.5, 0.1667, 0.1168], ["Si", 0.6667, 0.5, 0.1168], ["Si", 0.8333, 0.8333, 0.1168], ["Si", 0.6667, 1.0, 0.1168], ["Si", 0.8333, 0.3333, 0.1168], ["Si", 0.0, 0.6667, 0.1168], ["Si", 0.0, 0.1667, 0.1168], ["C", 0.1667, 0.6667, 0.1314], ["C", 0.3333, 0.0, 0.1314], ["C", 0.1667, 0.1667, 0.1314], ["C", 0.3333, 0.5, 0.1314], ["C", 0.5, 0.8333, 0.1314], ["C", 0.5, 0.3333, 0.1314], ["C", 0.6667, 0.6667, 0.1314], ["C", 0.8333, 0.0, 0.1314], ["C", 0.6667, 0.1667, 0.1314], ["C", 0.8333, 0.5, 0.1314], ["C", 0.0, 0.8333, 0.1314], ["C", 0.0, 0.3333, 0.1314], ["Si", 0.1667, 0.6667, 0.1752], ["Si", 0.3333, 0.0, 0.1752], ["Si", 0.1667, 0.1667, 0.1752], ["Si", 0.3333, 0.5, 0.1752], ["Si", 0.5, 0.8333, 0.1752], ["Si", 0.5, 0.3333, 0.1752], ["Si", 0.6667, 0.6667, 0.1752], ["Si", 0.8333, 0.0, 0.1752], ["Si", 0.6667, 0.1667, 0.1752], ["Si", 0.8333, 0.5, 0.1752], ["Si", 0.0, 0.8333, 0.1752], ["Si", 0.0, 0.3333, 0.1752], ["C", 1.0, 0.5, 0.1897], ["C", 0.1667, 0.8333, 0.1897], ["C", 0.0, 0.0, 0.1897], ["C", 0.1667, 0.3333, 0.1897], ["C", 0.3333, 0.6667, 0.1897], ["C", 0.3333, 0.1667, 0.1897], ["C", 0.5, 0.5, 0.1897], ["C", 0.6667, 0.8333, 0.1897], ["C", 0.5, 1.0, 0.1897], ["C", 0.6667, 0.3333, 0.1897], ["C", 0.8333, 0.6667, 0.1897], ["C", 0.8333, 0.1667, 0.1897], ["Si", 1.0, 0.5, 0.2336], ["Si", 0.1667, 0.8333, 0.2336], ["Si", 0.0, 0.0, 0.2336], ["Si", 0.1667, 0.3333, 0.2336], ["Si", 0.3333, 0.6667, 0.2336], ["Si", 0.3333, 0.1667, 0.2336], ["Si", 0.5, 0.5, 0.2336], ["Si", 0.6667, 0.8333, 0.2336], ["Si", 0.5, 1.0, 0.2336], ["Si", 0.6667, 0.3333, 0.2336], ["Si", 0.8333, 0.6667, 0.2336], ["Si", 0.8333, 0.1667, 0.2336], ["C", 0.1667, 0.6667, 0.2482], ["C", 0.3333, 0.0, 0.2482], ["C", 0.1667, 0.1667, 0.2482], ["C", 0.3333, 0.5, 0.2482], ["C", 0.5, 0.8333, 0.2482], ["C", 0.5, 0.3333, 0.2482], ["C", 0.6667, 0.6667, 0.2482], ["C", 0.8333, 0.0, 0.2482], ["C", 0.6667, 0.1667, 0.2482], ["C", 0.8333, 0.5, 0.2482], ["C", 0.0, 0.8333, 0.2482], ["C", 0.0, 0.3333, 0.2482], ["H", 0.1667, 0.6667, 0.273], ["H", 0.3333, 0.0, 0.273], ["H", 0.1667, 0.1667, 0.273], ["H", 0.3333, 0.5, 0.273], ["H", 0.5, 0.8333, 0.273], ["H", 0.5, 0.3333, 0.273], ["H", 0.6667, 0.6667, 0.273], ["H", 0.8333, 0.0, 0.273], ["H", 0.6667, 0.1667, 0.273], ["H", 0.8333, 0.5, 0.273], ["H", 0.0, 0.8333, 0.273], ["H", 0.0, 0.3333, 0.273], ["O", 0.0031, 0.7053, 0.9013], ["O", 0.5232, 0.217, 0.9048], ["O", 0.0243, 0.3839, 0.8343], ["Ti", 0.9817, 0.334, 0.9294], ["O", 0.544, 0.0711, 0.7875], ["O", 0.4826, 0.6705, 0.9115], ["O", 0.3346, 0.1873, 0.9615], ["Ti", 0.1688, 0.6756, 0.7716], ["O", 0.0542, 0.8579, 0.727], ["O", 0.6703, 0.9995, 0.9161], ["O", 0.1492, 0.0257, 0.9004], ["O", 0.5737, 0.9019, 0.8602], ["Ti", 0.5645, 0.1986, 0.8156], ["O", 0.7255, 0.303, 0.843], ["O", 0.1397, 0.8098, 0.9622], ["O", 0.8481, 0.4971, 0.7229], ["O", 0.8414, 0.6561, 0.6738], ["O", 0.0462, 0.3793, 0.7314], ["O", 0.506, 0.4955, 0.6749], ["Ti", 0.6869, 0.371, 0.8872], ["O", 0.9938, 0.0191, 0.9614], ["Ti", 0.499, 0.8493, 0.8982], ["Ti", 0.9985, 0.2097, 0.8215], ["O", 0.6819, 0.915, 0.799], ["O", 0.1813, 0.1343, 0.7285], ["Ti", 0.9111, 0.7461, 0.8125], ["Mg", 0.5236, 0.6639, 0.705], ["O", 0.9456, 0.5973, 0.8329], ["O", 0.717, 0.3693, 0.777], ["Mg", 0.3359, 0.0434, 0.8838], ["Ti", 0.2822, 0.2528, 0.8056], ["O", 0.3178, 0.4909, 0.7195], ["Ti", 0.3574, 0.6322, 0.8227], ["O", 0.8629, 0.0767, 0.8459], ["Mg", 0.6832, 0.4974, 0.6971], ["O", 0.9906, 0.5024, 0.9616], ["Ti", 0.5418, 0.1664, 0.705], ["O", 0.5001, 0.3341, 0.8059], ["Mg", 0.2732, 0.9313, 0.8147], ["O", 0.3634, 0.0064, 0.7194], ["O", 0.6254, 0.5811, 0.7352], ["Ti", 0.5654, 0.5206, 0.8282], ["Ti", 0.093, 0.9729, 0.763], ["O", 0.4977, 0.0013, 0.9615], ["Ti", 0.0068, 0.8727, 0.8813], ["O", 0.1147, 0.2344, 0.783], ["Ti", 0.5759, 0.4326, 0.7601], ["O", 0.256, 0.0775, 0.7881], ["O", 0.3309, 0.1639, 0.6736], ["Ti", 0.2122, 0.396, 0.7563], ["O", 0.6663, 0.4876, 0.9164], ["O", 0.0263, 0.5136, 0.6733], ["O", 0.8336, 0.1626, 0.6735], ["Mg", 0.3454, 0.3265, 0.7008], ["O", 0.7967, 0.0116, 0.7418], ["O", 0.8373, 0.8548, 0.9084], ["O", 0.6873, 0.182, 0.7299], ["Ti", 0.3599, 0.8394, 0.7042], ["Ti", 0.1622, 0.0061, 0.6986], ["Mg", 0.6489, 0.1571, 0.9385], ["O", 0.8397, 0.6681, 0.9621], ["O", 0.3268, 0.6434, 0.9623], ["Ti", 0.9918, 0.6647, 0.9427], ["O", 0.5178, 0.3107, 0.7245], ["O", 0.1494, 0.4844, 0.9129], ["O", 0.8353, 0.1819, 0.9618], ["O", 0.9421, 0.9107, 0.7885], ["Ti", 0.3198, 0.5188, 0.9316], ["O", 0.1612, 0.3422, 0.961], ["Ti", 0.4906, 0.3406, 0.9364], ["O", 0.1748, 0.8371, 0.6739], ["Ti", 0.8495, 0.3707, 0.7476], ["O", 0.992, 0.5117, 0.7779], ["O", 0.1729, 0.3441, 0.6729], ["O", 0.6953, 0.8389, 0.9618], ["Ti", 0.8304, 0.9921, 0.9322], ["Mg", 0.1612, 0.1676, 0.934], ["O", 0.2772, 0.6314, 0.8567], ["O", 0.3396, 0.8645, 0.8958], ["O", 0.5056, 0.0023, 0.6739], ["Mg", 0.6702, 0.6726, 0.9329], ["O", 0.8579, 0.8165, 0.8467], ["Mg", 0.7328, 0.0003, 0.7], ["O", 0.1298, 0.8648, 0.8513], ["O", 0.4168, 0.0938, 0.8417], ["O", 0.0236, 0.0003, 0.673], ["O", 0.726, 0.6105, 0.8], ["O", 0.8557, 0.2243, 0.7892], ["Ti", 0.7153, 0.8925, 0.8378], ["O", 0.9807, 0.1736, 0.9148], ["O", 0.8278, 0.3402, 0.9092], ["O", 0.6274, 0.472, 0.8608], ["Ti", 0.8918, 0.4219, 0.8171], ["O", 0.649, 0.3146, 0.6734], ["O", 0.3265, 0.6675, 0.6744], ["Ti", 0.155, 0.4789, 0.697], ["O", 0.3771, 0.3808, 0.7654], ["O", 0.4993, 0.8325, 0.7229], ["Mg", 0.1544, 0.7034, 0.8716], ["O", 0.3588, 0.4484, 0.8238], ["O", 0.6613, 0.8222, 0.6748], ["Mg", 0.0044, 0.676, 0.7006], ["O", 0.5538, 0.6876, 0.8333], ["O", 0.094, 0.7975, 0.7848], ["O", 0.2491, 0.5442, 0.7809], ["O", 0.5065, 0.5068, 0.9621], ["O", 0.1508, 0.1863, 0.8367], ["O", 0.3453, 0.357, 0.9168], ["Ti", 0.7109, 0.0536, 0.7704], ["O", 0.1909, 0.6873, 0.7276], ["O", 0.6356, 0.316, 0.9631], ["O", 0.3114, 0.7725, 0.8023]]}, "definitions": "The barrier for holes is the channel's valence edge less the insulator's, and that for electrons is the insulator's conduction edge less the channel's. By our own rule, the glass's valence edge passes over one filled level for every 20 anions, which in oxides usually puts it 0.2 to 0.7 eV under the highest, and with nitrogen can put it further. Its conduction edge passes over up to as many empty levels that are spread over fewer than ten atoms.", "run_times": ["r²SCAN and HSE06 on the channel's crystal (8 atoms): 8 s on 16 vCPUs (Intel Xeon).", "melt, quench and vibrations of the glass with PET-MAD, 6 runs (108 atoms): 1,388 to 2,891 s each on 4 vCPUs (AMD EPYC, Intel Xeon).", "r²SCAN relaxation of the glass in the DFT code, 6 runs (108 atoms): 123 to 564 s each on 16 vCPUs (AMD EPYC).", "levels of the glass in the DFT code, once with HSE06 and twice with dielectric-dependent PBE0, 6 runs (108 atoms): 455 to 733 s each on 16 vCPUs (AMD EPYC, Intel Xeon).", "melt and quench of the insulator on the channel with PET-MAD, 10 runs (280 atoms): 852 to 2,344 s each on 16 vCPUs (AMD EPYC, Intel Xeon).", "r²SCAN relaxation of the stack in the DFT code, 10 runs (376 atoms): 196 to 450 s each on 16 vCPUs (AMD EPYC, Intel Xeon)."]}